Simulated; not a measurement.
{"formula": "Ni4Co2PdSe12", "space_group": "C2/m", "property": "electric field gradients and quadrupole couplings", "method": {"name": "r²SCAN+rVV10", "program": "our DFT code", "known_error": "In our tests on 74 crystals, 83 quadrupole couplings of various elements lay typically 10% from the measured ones, and within 25% four times in five, though small ones can be far off."}, "notes": ["The gradients are for atoms at rest. Vzz is the tensor's principal value of largest size. A coupling is the size of eQVzz/h, for the isotope's tabulated quadrupole moment Q (Stone, IAEA, INDC(NDS)-0833, 2021). A site's number counts its element's sites in the structure's order."], "caution": "Some of these results are doubtful; see the notes after them.", "structure": {"cell": {"a": 11.904, "b": 3.498, "c": 17.026, "beta": 87.68}, "sites": [["Ni", "4i", 0.313, 0, 0.5772], ["Ni", "4i", 0.46, 0, 0.1255], ["Co", "4i", 0.0594, 0, 0.2716], ["Pd", "2a", 0, 0, 0], ["Se", "4i", 0.0553, 0, 0.408], ["Se", "4i", 0.0964, 0, 0.1293], ["Se", "4i", 0.1616, 0, 0.9063], ["Se", "4i", 0.3073, 0, 0.7168], ["Se", "4i", 0.32, 0, 0.437], ["Se", "4i", 0.4317, 0, 0.2613]], "relaxed_in": "r²SCAN+rVV10", "starting_structure": "a calculated one from the Open Quantum Materials Database"}, "values": {"sites": {"Ni1": {"Vzz_1e21_V_per_m2": 1.15, "asymmetry": 0.18, "isotope": "61Ni", "quadrupole_coupling_size_MHz": 4.51, "highest_NQR_line_MHz": 2.27}, "Ni2": {"Vzz_1e21_V_per_m2": 2.18, "asymmetry": 0.82, "isotope": "61Ni", "quadrupole_coupling_size_MHz": 8.55, "highest_NQR_line_MHz": 4.73}, "Co": {"Vzz_1e21_V_per_m2": 3.5, "asymmetry": 0.68, "Vzz_axis": "towards a neighbouring Se", "isotope": "59Co", "quadrupole_coupling_size_MHz": 35.5, "highest_NQR_line_MHz": 7.23}, "Pd": {"Vzz_1e21_V_per_m2": null}, "Se1": {"Vzz_1e21_V_per_m2": 5.93, "asymmetry": 0.79}, "Se2": {"Vzz_1e21_V_per_m2": 10.2, "asymmetry": 0.13}, "Se3": {"Vzz_1e21_V_per_m2": 3.17, "asymmetry": 0.93}, "Se4": {"Vzz_1e21_V_per_m2": 9.13, "asymmetry": 0.27}, "Se5": {"Vzz_1e21_V_per_m2": 4.45, "asymmetry": 0.4}, "Se6": {"Vzz_1e21_V_per_m2": 17.8, "asymmetry": 0.36}}}, "ground_state": {"method": "r²SCAN+rVV10", "program": "our DFT code", "energy_above_hull_meV_per_atom": 54, "magnetic_order": "none"}, "notes_on_the_results": {"notes": ["In 10²¹ V/m², Vzz comes out as +6.21 (asymmetry 0.28) at Pd. That isn't given as a value, since it's what is left of large parts that cancel, on which our codes have disagreed.", "By Löwdin's projections, Co's d orbitals hold 7.84 electrons, and dxy + dx²−y² − (dxz + dyz)/2 − dz² is +0.03, with z along the axis of Vzz. These counts move charge from anions to cations, so they compare only between sites with like neighbours, and to about 0.03 electron. A positive imbalance makes Vzz more positive, but uneven p orbitals, which aren't counted, often outweigh it.", "The gradient at Ni1 and Ni2 is less sure than the known error says. In our repeats of gradients over 0.3 × 10²¹ V/m² that passed our other checks, our DFT code's and VASP's sizes differed by over a quarter at 17 of 48 sites of Ni and 12 of 44 of Ir, against 4% of all others.", "At Ni1, Ni2, Se1, Se2, Se3, Se4, Se5 and Se6, a coarser mesh of k-points may change the gradient by up to a quarter, or by 0.04 × 10²¹ V/m² where it is small.", "Where the asymmetry is near 1, Vzz's sign and axis say little."]}, "run_times": {"this_property": ["Our DFT code, r²SCAN+rVV10 single point with electric field gradients, 2 runs (19 atoms): 21 s (300 k-points) and 54 s (576 k-points) on 16 vCPUs.", "Our DFT code, r²SCAN+rVV10 single point (19 atoms, 300 k-points): 98 s on 16 vCPUs (Intel Xeon).", "Together these used 46 vCPU-minutes."]}}